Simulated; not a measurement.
{"formula": "K3Ta2AsS11", "space_group": "Cc", "property": "relaxed structure and ground state", "method": {"name": "PBE", "program": "VASP 6.6.1", "in_general": "The crystal is relaxed with density functional theory in VASP, a plane-wave PAW code, using PBE, a GGA functional, with spin. DFT starts from a learned potential's guess (PET-MAD or PET-OMat) where that lies near the starting structure, and from the starting structure too where the guess goes far. A few collinear magnetic orders are tried wherever a moment survives, and the relaxation keeps the starting symmetry unless such an order lowers it. All this is at 0 K, for perfectly ordered crystals, without zero-point energy, spin–orbit coupling, a Hubbard U or long-range dispersion forces. VASP gives the energies, forces and stresses, and our own optimiser moves the atoms and the cell, with the stress corrected for the finite cutoff."}, "structure": {"cell": {"a": 14.61, "b": 12.985, "c": 9.714, "beta": 98.85}, "sites": [["K", "4a", 0, 0.0667, 0], ["K", "4a", 0.1244, 0.4094, 0.7581], ["K", "4a", 0.2458, 0.067, 0.6495], ["Ta", "4a", 0.2012, 0.2302, 0.2787], ["Ta", "4a", 0.3914, 0.2931, 0.1001], ["As", "4a", 0.4632, 0.1518, 0.8374], ["S", "4a", 0.0373, 0.1642, 0.6875], ["S", "4a", 0.1023, 0.2986, 0.0716], ["S", "4a", 0.1182, 0.3488, 0.4218], ["S", "4a", 0.1355, 0.0816, 0.3305], ["S", "4a", 0.2117, 0.2043, 0.0284], ["S", "4a", 0.304, 0.4532, 0.039], ["S", "4a", 0.307, 0.4047, 0.2439], ["S", "4a", 0.3282, 0.2543, 0.4774], ["S", "4a", 0.3677, 0.1717, 0.3109], ["S", "4a", 0.404, 0.3108, 0.8486], ["S", "4a", 0.4095, 0.1044, 0.0394]], "relaxed_in": "PBE", "starting_structure": "a measured one from the Crystallography Open Database", "before_relaxation": {"space_group": "Cc", "cell": {"a": 14.257, "b": 12.415, "c": 9.451, "beta": 100.12}, "sites": [["K", "4a", 0, 0.0671, 0], ["K", "4a", 0.1236, 0.4172, 0.7559], ["K", "4a", 0.2477, 0.0752, 0.6657], ["Ta", "4a", 0.2015, 0.2287, 0.2781], ["Ta", "4a", 0.3895, 0.2894, 0.094], ["As", "4a", 0.4659, 0.1484, 0.8279], ["S", "4a", 0.0386, 0.1686, 0.6828], ["S", "4a", 0.0967, 0.3052, 0.0686], ["S", "4a", 0.1202, 0.3489, 0.4289], ["S", "4a", 0.1321, 0.0787, 0.3321], ["S", "4a", 0.2045, 0.2043, 0.0201], ["S", "4a", 0.3028, 0.4581, 0.035], ["S", "4a", 0.3089, 0.4073, 0.2439], ["S", "4a", 0.336, 0.2475, 0.4804], ["S", "4a", 0.3691, 0.1612, 0.3073], ["S", "4a", 0.3999, 0.3108, 0.8359], ["S", "4a", 0.4057, 0.0947, 0.0237]]}}, "values": {"volume_Å3_per_atom": 26.78, "density_g_per_cm3": 3.31, "formation_energy_eV_per_atom": -0.844, "band_gap_eV": 1.86, "least_direct_gap_eV": 1.93, "magnetic_order": "none"}, "measured": ["Measured at 100 K: a = 14.257 Å, b = 12.415 Å, c = 9.451 Å and β = 100.12° (Bera et al., Journal of the American Chemical Society, 2008; COD 4101693). The relaxed volume is 10.6% larger. In the measured cell, the relaxed fractional coordinates put every atom within 0.21 Å of its measured place. One K atom's nearest As in the measured crystal lies at 3.78 Å, and in the relaxed one those two lie 4.07 Å apart. Either the calculation or the measurement may be at fault, since published coordinates are often much less sure than the cell."], "notes_on_the_results": {"notes": ["Relaxed K₃Ta₂AsS₁₁: space group Cc, 34 atoms in the primitive cell, 26.78 Å³ per atom, 3.31 g/cm³", "Neighbours: K1 has 10 S at 3.29 to 3.81 Å [2 more S at 4.17 to 4.19 Å]. K2 has 10 S at 3.35 to 4.04 Å and 1 As at 4.07 Å [2 more S at 4.19 to 4.24 Å]. K3 has 7 S at 3.21 to 3.79 Å and 1 As at 3.59 Å [4 more S at 4.19 to 4.21 Å]. Ta1 has 7 S at 2.25 to 2.79 Å [distorted TaS₇ pentagonal bipyramid]. Ta2 has 7 S at 2.24 to 2.85 Å [distorted TaS₇ pentagonal bipyramid]. As has 3 S (1 at 2.25, 1 at 2.29 and 1 at 2.31 Å) and 2 K at 3.59 and 4.07 Å. S1 and S4 have 1 Ta at 2.24 to 2.25 Å and 4 K at 3.21 to 3.51 Å. S2, S6 and S8 have 1 S at 2.08 to 2.11 Å, 1 Ta at 2.46 to 2.48 Å (S–S–Ta 65 to 66°) and 2 K at 3.28 to 3.53 Å. S3 and S11 have 1 As at 2.29 to 2.31 Å, 1 Ta at 2.51 to 2.54 Å (As–S–Ta 90 to 110°) and 2 K at 3.35 to 3.55 Å. S5 has 1 S at 2.11 Å, 2 Ta at 2.48 and 2.85 Å and 3 K (1 at 3.55, 1 at 3.72 and 1 at 3.82 Å). S7 has 1 S at 2.08 Å, 2 Ta at 2.47 and 2.79 Å and 2 K at 3.48 and 3.62 Å. S9 has 1 S at 2.09 Å, 2 Ta at 2.52 and 2.65 Å and 2 K at 3.79 and 4.00 Å. S10 has 1 As at 2.25 Å, 1 Ta at 2.49 Å (As–S–Ta 93°) and 1 K at 3.81 Å. The shortest Ta–Ta distance is 3.59 Å.", "Formation energy: −0.844 eV per atom, from bcc K (space group Im-3m), bcc Ta (space group Im-3m), grey As (space group R-3m) and orthorhombic S₈ (space group Fddd).", "Magnetism: no moments survive from a start with parallel spins.", "Band gap (PBE): 1.86 eV, indirect, from the zone-boundary point k = (1, 0, 0) to a point near k = (0.87, 0, −0.57). At their nearest, the two edges' k-points lie 0.28 Å⁻¹ apart. The least direct gap is 1.93 eV, at a point near k = (0.77, 0, −0.57). Here k is in the reciprocal axes of the conventional cell."]}, "run_times": {"this_calculation": ["The learned potential PET-MAD, first guess at the structure, which DFT may not use (34 atoms): 16 s on 4 vCPUs (AMD EPYC).", "VASP, PBE single point, 2 runs (34 atoms): 2.0 min (9 k-points, spin-polarised, light settings) and 3.0 min (24 k-points) on 32 vCPUs.", "The learned potential PET-OMat, finite-difference Hessian to precondition DFT's relaxation (34 atoms): 25 s on 4 vCPUs (AMD EPYC).", "VASP, PBE relaxation (34 atoms, 9 k-points, 4 steps): 6.7 min on 32 vCPUs (AMD EPYC).", "VASP, PBE single point with band energies (34 atoms, 12 k-points, bands at 158 k-points): 40 min on 32 vCPUs (Intel Xeon).", "Together these used 28 vCPU-hours."]}}